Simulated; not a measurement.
{"formula": "La3Ce2PuN6", "space_group": "C2/m", "property": "band gap", "method": {"name": "HSE06, without phonons or spin–orbit coupling", "program": "dft", "known_error": "In our tests HSE06 left no gap in two magnets that are measured to have one of about 1 eV or more."}, "notes": ["The calculation keeps the crystal's symmetry, so it could miss a gap that needs orbitals or charges to order, or atoms to pair.", "The remaining notes are on the crystal's structure and ground state.", "r²SCAN leaves the 4f electron of trivalent Ce at the Fermi level, which can make an insulator a metal. A partly filled 4f shell has several states in r²SCAN, and a calculation can end in one that is up to 0.1 eV per atom above the lowest.", "A partly filled 5f shell has several states in r²SCAN, and a calculation can end in one that is up to 0.1 eV per atom above the lowest, with another gap and another ranking of the magnetic orders. In our tests, r²SCAN's volumes for metals with moments on plutonium ran from 6% too small to 10% too large.", "The ground state's moments on plutonium are the spins alone, without the orbital moments that spin–orbit coupling brings. The real moments on plutonium, and their order, may be quite different, and in many such metals they vanish.", "DFT can miss strong correlation in the 5f bands of plutonium, so the real states at the Fermi level may be quite different.", "r²SCAN can give a metal moments that are too large, or that the real one lacks, and can choose the wrong order."], "caution": "Some of these results are doubtful; see the notes after them.", "structure": {"cell": {"a": 6.293, "b": 10.904, "c": 6.334, "beta": 109.35}, "sites": [["La", "2a", 0, 0, 0], ["La", "4g", 0, 0.3335, 0], ["Ce", "4h", 0, 0.167, 0.5], ["Pu", "2d", 0, 0.5, 0.5], ["N", "4i", 0.2469, 0, 0.7298], ["N", "8j", 0.2397, 0.3349, 0.7271]], "relaxed_in": "r²SCAN", "starting_structure": "a calculated one from the Alexandria database"}, "values": {"band_gap_eV": 0.0}, "ground_state": {"method": "r²SCAN", "program": "dft", "energy_above_hull_meV_per_atom": 12, "band_gap_eV": 0.0, "band_gap_with_spin_orbit_eV": 0.0, "magnetic_order": "ferromagnetic", "kind_of_order_is_decided_in_this_method": false}, "notes_on_the_results": {"notes": ["Neither spin has a gap at the Fermi level in HSE06.", "HSE06's state is the lower of two that were found with the d or f orbitals filled differently, by 20 meV per atom.", "The remaining notes are on the crystal's structure and ground state.", "The magnetic order is undecided, since an order that lay near or below parallel spins in rougher runs has no final run on this structure.", "A distortion to a lower symmetry shifts atoms by up to 0.02 Å, which is averaged out in the structure that is given."]}, "run_times": {"this_property": ["HSE06 single point with band energies, 2 runs (12 atoms, 100 k-points, bands at 12 k-points, spin-polarised): 24 to 50 min each on 16 vCPUs.", "PBEsol+U single point, with its SCF unconverged, 2 runs (12 atoms, 18 k-points, spin-polarised): 9.3 to 12 min each on 4 vCPUs (Intel Xeon).", "PBEsol+U single point, 2 runs (12 atoms, 18 k-points, spin-polarised): 19 s to 2.3 min each on 16 vCPUs.", "PBEsol+U single point, 2 runs (12 atoms, 18 k-points, spin-polarised): 41 to 54 s each on 4 vCPUs (Intel Xeon).", "PBEsol+U search for the lowest filling of the orbitals (12 atoms, 18 k-points, spin-polarised, light settings): 2.4 min on 4 vCPUs (Intel Xeon).", "Together these used 22 vCPU-hours."]}}